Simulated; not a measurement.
{"property": "migration barrier of a dopant or an impurity", "host": "HfZrO4", "host_structure": "ordered ferroelectric", "guest": "Ga", "defect": "interstitial Ga", "charge": 3, "unpaired_electrons": 0, "choice_of_charge": "A rough first look in r²SCAN tried the charges +3 and +1. This one was taken as the lowest of those over part of the gap. It needn't be the stable one at a given Fermi level.", "definition": "The highest point of the lowest path that was found on which the guest can travel without end in at least one direction, counted from the defect's lowest form (a form is a relaxed local minimum), at a fixed charge and spin. As for diffusion in equilibrium, the path needn't pass through that form, though a guest that starts there has to get out of it first. The guest may take a host atom's site while that atom stays beside it (within 3.3 Å for the lowest form, unless the path has a lower one, and about 4.7 Å on the way, or 0.3 Å more in the larger cell). It leaves out the energy to form the defect, and any trapping at others.", "method": "Plane-wave PAW DFT in our DFT code, on the host's r²SCAN lattice, with the supercell fixed and all atoms free. Forms were relaxed from many starts and joined by climbing-image elastic bands, in r²SCAN at 420 eV, in 96 sites with one mean-value k-point. The search then went on from its low forms and hops in 240 sites with the Γ point. In all it took 156 relaxations and 121 bands in r²SCAN. r²SCAN's barrier is from single points on the deciding structures, at 520 eV with one mean-value k-point. HSE06's adds to each of those the change from r²SCAN to HSE06 in the 96-site cell, where both relaxed the forms and the bands. HSE06 had no search of its own. The barrier has no spin polarisation. Single points at 420 eV, with the searches' k-points, then tested the lowest form and the highest saddle against r²SCAN's triplet and, if that lay under 2.5 eV above, against a start with opposite spins. Warnings about magnetism can come from those. A charged cell has a uniform background, and no correction, which would nearly cancel in a barrier. There is no zero-point, thermal, spin–orbit or added dispersion term.", "known_errors": "Against measured barriers of interstitials, r²SCAN missed 13 in covalent semiconductors, mostly silicon, by 0.11 eV on average (at worst 0.75 too low); 5 of H, Li and He in TiO₂, SnO₂ and In₂O₃ by 0.42 eV on average (at worst 1.15 too low); and 10 loosely measured ones, most in nitrides, by 0.43 eV on average (at worst 1.15 too low). HSE06 did about as well. None was of a halogen or in HfO₂, ZrO₂ or Al₂O₃, and a measured barrier can include trapping or be along a harder direction. The search can miss a lower form or path. A second one, with other random starts and twice the effort, moved 3 of 97 barriers by over 0.1 eV. VASP, on the same structures, came within 0.02 eV of 18 r²SCAN barriers of closed-shell defects in hosts with a gap, on average, and 0.11 at worst.", "migration_barrier_eV": {"r2SCAN": 1.96, "HSE06": 2.09}, "r2SCAN_barrier_is_for_travel": "along [1 0 0]", "directions": {"about": "These are r²SCAN's as relaxed, and those by extent count from form A. Directions and planes are in the conventional cell, and stand for their equivalents, which together may span more dimensions than one path does. All but the lowest had a lighter search, and so are upper bounds.", "r2SCAN_barriers_by_extent_of_travel_eV": {"along [1 0 0]": 1.96, "within the (0 1 0) plane": 2.58, "in all three dimensions": 3.43}}, "path": {"about": "Structures and energies here are r²SCAN's as relaxed, before the final single points, and energies count from form A. A letter stands for all of a form's copies by symmetry, and a hop may be taken either way. Up to five of the lowest forms are listed, with those on the path. Other atoms than those named may lie well off their sites.", "forms": {"A": {"r2SCAN_energy_eV": 0.0, "is": "Ga between the sites. Nearest to the guest are 6 O at 1.85 to 2.04 Å."}, "B": {"r2SCAN_energy_eV": 0.14, "is": "Ga between the sites. Nearest to the guest are 6 O at 1.85 to 2.06 Å."}, "C": {"r2SCAN_energy_eV": 1.67, "is": "Ga 0.9 Å from a site of Hf, with a displaced Hf atom 2.7 Å from it. Nearest to the guest are 5 O at 1.85 to 2.04 Å."}, "D": {"r2SCAN_energy_eV": 1.71, "is": "Ga between the sites. Nearest to the guest are 4 O at 1.75 to 1.85 Å."}, "E": {"r2SCAN_energy_eV": 1.73, "is": "Ga between the sites. Nearest to the guest are 4 O at 1.75 to 1.83 Å."}}, "hops": [{"hop": 1, "between": ["A", "B"], "largest_moves": "Ga by 3.0 Å", "r2SCAN_energies_along_it_eV": [0.0, 0.24, 1.08, 1.86, 1.73, 1.73, 1.61, 0.7, 0.29, 0.14]}, {"hop": 2, "between": ["B", "E"], "largest_moves": "Ga by 1.8 Å", "r2SCAN_energies_along_it_eV": [0.14, 0.28, 0.72, 1.44, 1.96, 1.8, 1.73], "is_the_highest": true}, {"hop": 3, "between": ["A", "E"], "largest_moves": "Ga by 1.6 Å", "r2SCAN_energies_along_it_eV": [0.0, 0.16, 0.54, 1.39, 1.75, 1.73]}], "a_sequence_of_hops_that_repeats": [1, 2, 3], "at_the_highest_saddle": "Nearest to the guest are 3 O at 1.76 to 1.79 Å and 1 O at 2.07 Å."}, "r2SCAN_as_relaxed_by_sites_in_the_supercell_eV": {"96": 2.0, "240": 1.96, "96, for the larger cell's form and saddle": 2.0}, "structures": {"about": "The cells are the host's r²SCAN ones. The atoms are those within 4.5 Å of the guest, in Å from it, as r²SCAN relaxed them. The saddle needn't lie beside the lowest form.", "space_group": "Pc (7)", "conventional_cell_ang": [[5.079, 0.0, 0.0], [0.0, 5.051, 0.0], [-0.016, 0.0, 5.266]], "supercell_ang": [[10.173, -10.103, -5.266], [-10.173, -10.103, 5.266], [-5.046, -10.103, -10.531]], "lowest_form": ["Ga 0.00 0.00 0.00", "O -0.98 0.89 -1.29", "O 0.98 -1.20 1.15", "O -1.45 -1.21 0.53", "O 1.41 1.37 0.08", "O 0.88 -1.19 -1.34", "O -0.83 1.31 1.33", "Hf -0.20 -0.23 2.64", "Hf -0.25 2.71 -0.43", "Zr 2.69 -0.06 -0.71", "Hf -0.20 -2.77 -0.38", "O -1.49 -1.55 -2.04", "Zr -2.89 -0.27 -0.77", "Hf -0.17 -0.22 -3.07", "O 1.69 0.79 -2.52", "O 1.58 0.82 2.89", "O -3.47 1.45 0.14", "O 3.60 -1.30 0.65", "Zr 2.29 2.47 1.96", "O 1.60 -3.56 0.17", "O -0.95 -3.60 1.36", "Zr 2.33 -2.61 1.98", "O -1.50 -1.64 3.36", "O 1.04 3.81 0.87", "O 1.07 3.49 -1.76", "O 1.06 -1.56 3.68", "Zr -2.78 2.42 1.94", "O -1.50 3.83 0.71", "O -0.92 1.46 -3.89", "Zr -2.77 -2.61 1.92", "O -1.48 3.49 -1.97", "O -4.02 -1.22 0.86", "O 3.94 1.30 1.17", "O -1.02 0.83 4.11", "O 3.56 -1.54 -2.00", "O -3.51 0.75 -2.51"], "highest_saddle": ["Ga 0.00 0.00 0.00", "O 0.47 0.57 1.60", "O 0.36 1.21 -1.26", "O -0.69 -1.65 -0.14", "O -1.85 0.93 0.13", "O 1.82 -1.32 -0.55", "Hf -2.15 -0.78 1.24", "Zr 1.03 -0.51 -2.39", "Zr 0.92 2.46 0.76", "O 2.71 1.26 0.18", "O -0.63 -1.76 2.36", "Zr 0.80 -2.99 0.75", "Hf -1.73 2.15 -1.65", "O 1.99 -1.89 2.10", "Hf 3.29 -0.48 1.07", "O -2.44 0.45 -2.47", "O -3.14 -1.55 -0.48", "O -0.45 -1.90 -2.98", "Zr 0.80 -0.55 3.44", "O -0.48 3.54 -0.40", "Hf -1.79 -2.92 -1.59", "O -2.53 0.43 2.81", "O 2.80 0.47 -2.60", "O 0.05 0.49 -3.83", "O -0.47 3.15 2.30", "O 2.74 0.43 2.87", "O 0.04 -3.86 -1.07", "O 2.09 3.62 -0.53", "Hf 3.35 2.20 -1.59", "O 0.03 1.16 4.18", "O -0.48 3.12 -3.01", "O 2.17 -1.91 -3.32", "O 2.12 3.22 2.14", "O -3.22 -2.12 2.24"]}, "warnings_in_any_run_including_those_set_aside": {"cutoff_below_recommended": "The cutoff of 420 eV is below the recommended 500 eV.", "neb_end_point": "The last end point is at least 0.021 eV higher than another geometry on the same side of the energy maximum, so the barrier from this end point is underestimated.", "barrier_in_doubt": "The path is highest at an end point, so it has no barrier, to the accuracy of force_tolerance.", "lost_moment": "An atom or the cell lost its initial magnetic moment."}, "run_times": ["a first look at one charge, with several r²SCAN relaxations side by side, in our DFT code (97 atoms): 232 s on 16 vCPUs (AMD EPYC).", "a stretch of the search, which is many r²SCAN relaxations and elastic bands, in our DFT code, 4 runs (97 to 241 atoms): 5,660 to 6,533 s each on 16 vCPUs (AMD EPYC).", "r²SCAN single point, in our DFT code, 2 runs (97 atoms): 30 to 33 s each on 16 vCPUs (AMD EPYC).", "r²SCAN single point, at the higher cutoff and on the finer mesh, in our DFT code, 4 runs (241 atoms): 94 to 122 s each on 16 vCPUs (AMD EPYC).", "relaxations in r²SCAN and then in HSE06, in our DFT code, 2 runs (97 atoms): 125 to 127 s each on 16 vCPUs (AMD EPYC).", "elastic bands in r²SCAN and then in HSE06, with their ends' relaxations, in our DFT code, 2 runs (97 atoms): 551 to 828 s each on 16 vCPUs (AMD EPYC).", "HSE06 single point, in our DFT code (97 atoms): 81 s on 16 vCPUs (AMD EPYC).", "r²SCAN single points that test a closed shell against spin-polarised states, in our DFT code, 3 runs (97 to 241 atoms): 76 to 284 s each on 16 vCPUs (AMD EPYC)."]}